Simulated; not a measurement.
{"formula": "YbClF", "space_group": "P4/nmm", "property": "electronic permittivity and Born charges", "method": {"name": "HSE06 perturbation theory, with the ions held, on the structure from r²SCAN", "program": "dft", "known_error": "In our tests of HSE06 on 19 crystals without moments, the electronic permittivity was typically 2% from the measured one, and at worst 35% too low."}, "notes": ["The indices and the reflectance, at normal incidence, hold well below the gap and above the vibrations, and the polarisability is by Clausius and Mossotti's relation. A single permittivity is a mean over directions, and the single index and the reflectance follow from the mean electronic permittivity. The principal indices are listed lowest first, and the birefringence is their spread.", "Tensors have x along a and y in the plane of a and b, and a Born tensor is that of the atom at its site's listed position, with a row for each direction of the field.", "The structure's stability wasn't tested in HSE06.", "The values leave out spin–orbit coupling.", "The remaining notes are on the crystal's structure and ground state.", "r²SCAN binds trivalent Yb too weakly, by about 0.6 eV for each Yb atom beyond its usual error, and divalent YbCl₂ by 0.4, in our tests against measurement.", "r²SCAN puts ytterbium's filled 4f states too high, so the real gap may be much wider than r²SCAN's.", "With spin–orbit coupling a gap in r²SCAN is usually too narrow, so it needn't be nearer the real one than the gap without."], "caution": "Some of these results are doubtful; see the notes after them.", "structure": {"origin_choice": 2, "cell": {"a": 3.883, "c": 6.83}, "sites": [["Yb", "2c", 0.25, 0.25, 0.2045], ["Cl", "2c", 0.25, 0.25, 0.6445], ["F", "2a", 0.75, 0.25, 0]], "relaxed_in": "r²SCAN", "starting_structure": "a calculated one from the Materials Project"}, "values": {"electronic_permittivity": 3.22, "refractive_index": 1.79, "principal_refractive_indices": [1.764, 1.81, 1.81], "birefringence": 0.045, "reflectance_below_the_gap": 0.081, "electronic_polarisability_Å3_per_formula_unit": 5.23, "electronic_permittivity_tensor": [[3.27, 0, 0], [0, 3.27, 0], [0, 0, 3.11]], "born_charges_e": [{"site": "Yb", "mean": 2.5, "tensor": [[2.48, 0, 0], [0, 2.48, 0], [0, 0, 2.52]]}, {"site": "Cl", "mean": -1.14, "tensor": [[-1.23, 0, 0], [0, -1.23, 0], [0, 0, -0.97]]}, {"site": "F", "mean": -1.35, "tensor": [[-1.26, 0, 0], [0, -1.26, 0], [0, 0, -1.55]]}]}, "ground_state": {"method": "r²SCAN", "program": "dft", "energy_above_hull_meV_per_atom": 0, "magnetic_order": "none"}, "notes_on_the_results": {"notes": ["Where the gap without exact exchange is narrow or closed, as it is here, HSE06's electronic permittivity can be far off."]}, "run_times": {"this_property": ["HSE06 single point (6 atoms, 72 k-points): 23 s on 16 vCPUs (AMD EPYC).", "HSE06 DFPT permittivity and Born charges with their ground state (6 atoms, 72 k-points, 144-point k-mesh for the field's response in a reduced basis, 480-point k-mesh for the sum of the electric susceptibility, 3×3×3 k-mesh for the exact exchange in that response): 11 min on 32 vCPUs (AMD EPYC).", "Together these used 6.1 vCPU-hours."]}}